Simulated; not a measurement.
{"formula": "Cs3Sn2I4Br3", "space_group": "Imm2", "property": "electric field gradients and quadrupole couplings", "method": {"name": "r²SCAN+rVV10", "program": "dft", "known_error": "In our tests on 74 crystals, 83 quadrupole couplings of various elements lay typically 10% from the measured ones, and within 25% four times in five, though small ones can be far off."}, "notes": ["The gradients are for atoms at rest. Vzz is the tensor's principal value of largest size. A coupling is the size of eQVzz/h, for the isotope's tabulated quadrupole moment Q (Stone, IAEA, INDC(NDS)-0833, 2021). A site's number counts its element's sites in the structure's order.", "Spin–orbit coupling is left out, which can move the gradients at and beside Sn and I. In our tests it moved some heavy elements' by next to nothing, and Bi's in Bi₂Se₃ by over half.", "The remaining notes are on the crystal's structure and ground state.", "With spin–orbit coupling a gap in r²SCAN+rVV10 is usually too narrow, so it needn't be nearer the real one than the gap without."], "caution": "Some of these results are doubtful; see the notes after them.", "values": {"sites": {"Cs1": {"Vzz_1e21_V_per_m2": -1.66, "asymmetry": 0.61, "isotope": "133Cs", "quadrupole_coupling_size_MHz": 0.138, "highest_NQR_line_MHz": 0.028}, "Cs2": {"Vzz_1e21_V_per_m2": -1.82, "asymmetry": 0.02, "isotope": "133Cs", "quadrupole_coupling_size_MHz": 0.151, "highest_NQR_line_MHz": 0.032}, "Sn": {"Vzz_1e21_V_per_m2": -2.28, "asymmetry": 0.97}, "I1": {"Vzz_1e21_V_per_m2": 20.2, "asymmetry": 0.13, "isotope": "127I", "quadrupole_coupling_size_MHz": 337, "highest_NQR_line_MHz": 101}, "I2": {"Vzz_1e21_V_per_m2": 35.1, "asymmetry": 0.08, "isotope": "127I", "quadrupole_coupling_size_MHz": 584, "highest_NQR_line_MHz": 175}, "Br1": {"Vzz_1e21_V_per_m2": 22.7, "asymmetry": 0.06, "Vzz_axis": "along b (towards a neighbouring Sn)", "isotope": "79Br", "quadrupole_coupling_size_MHz": 170, "highest_NQR_line_MHz": 84.9}, "Br2": {"Vzz_1e21_V_per_m2": 24.1, "asymmetry": 0.12, "Vzz_axis": "along a (towards a neighbouring Sn)", "isotope": "79Br", "quadrupole_coupling_size_MHz": 180, "highest_NQR_line_MHz": 90.0}}}, "structure": {"cell": {"a": 5.788, "b": 30.488, "c": 6.13}, "sites": [["Cs", "2a", 0, 0, 0], ["Cs", "4d", 0, 0.1771, 0.0622], ["Sn", "4d", 0, 0.4034, 0.061], ["I", "4d", 0, 0.3013, 0.0611], ["I", "4d", 0, 0.4098, 0.5621], ["Br", "2b", 0, 0.5, 0.0664], ["Br", "4d", 0, 0.0952, 0.564]], "relaxed_in": "r²SCAN+rVV10", "starting_structure": "a calculated one from the Alexandria database"}, "ground_state": {"method": "r²SCAN+rVV10", "program": "dft", "energy_above_hull_meV_per_atom": 20, "magnetic_order": "none"}, "notes_on_the_results": {"notes": ["By Löwdin's projections, Br1's p orbital along the axis of Vzz holds 1.64 electrons, and the two across it 1.90 each on average; Br2's p orbital along the axis of Vzz holds 1.62 electrons, and the two across it 1.89 each on average. These counts move charge from anions to cations, so they compare only between sites with like neighbours, and to about 0.03 electron. In our tests such counts followed large changes of a gradient, but not always those of about 10%.", "Where the asymmetry is near 1, Vzz's sign and axis say little.", "The remaining notes are on the crystal's structure and ground state.", "At its size, the gap in r²SCAN+rVV10 is typically 20 to 40% too narrow, by our tests, and can be under half the real one."]}, "run_times": {"this_property": ["r²SCAN+rVV10 single point with electric field gradients (12 atoms, 80 k-points): 1.9 min on 4 vCPUs (Intel Xeon).", "r²SCAN+rVV10 single point (12 atoms, 80 k-points): 2.8 min on 4 vCPUs (Intel Xeon).", "Together these used 19 vCPU-minutes."]}}